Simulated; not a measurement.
{"material": "HfSeS on Mo₀.₂₅W₀.₇₅Te₂", "family": "stacked monolayers of transition-metal dichalcogenides", "design": {"first": "Mo0.25W0.75Te2", "second": "HfSeS"}, "what": "The band offsets of one monolayer on another. The barrier for an electron is the second sheet's conduction edge less the first's, and for a hole the first's valence edge less the second's. Where a sheet's two faces are of different elements, the one named last faces the other sheet. A polar sheet's free structure may be given either way up. No sheet's stability was tested. Structures are Cartesian, in Å.", "method": "Each free sheet is relaxed in r²SCAN+rVV10 within its structure type, after a rough relaxation in PBEsol. Its band edges against the vacuum are HSE06's, with r²SCAN's shift by spin–orbit coupling. A slightly strained common cell, relaxed in r²SCAN+rVV10, adds the dipole that joining makes. It stands for a twisted or incommensurate stack, on which the spacing and binding depend. The sheets' mixing of states and screening of each other are left out, as are excitons, and an alloy is one ordered cell. All is in VASP, without spin polarisation.", "check_against_measurements": {"summary": "Five measured barriers for electrons, all between dichalcogenides of Mo, W or Pt, were missed by 0.07 eV on average, and the difference between two that share a sheet by 0.13 eV, against 0.29 for predicting no change. Three are differences of excitons' energies that neglect their binding, so are probably too small (Baranowski 2017, Catanzaro 2023, Zhao 2024), one is converted from a valence offset (Li 2021, with Goryca 2019's gaps), and the only one from tunnelling spectra was missed by 0.26 eV (Zhang 2025). No polar sheet, no sheet of Zr, Hf or Pd, and no gap or binding energy was checked.", "properties": {"barrier for electrons": {"bar": "missed, with only five measured junctions and four independent changes, where it asks for six of each (their error in a change was 0.13 eV, against 0.29 for predicting none)", "least_change_taken_as_resolved": "0.3 eV"}}, "failed": {"barrier for holes": "an error in a change of 1.12 eV, against a bar of 0.35 and 1.07 for predicting no change, mostly through three doubtful measurements among nine"}}, "warnings": ["The telluride alloy is in its prismatic form. Grown crystals with over about 8% of W are distorted semimetals instead (Rhodes et al., arXiv:1610.02480)."], "caution": "Some of these results are doubtful; see the notes after them.", "first": {"name": "Mo0.25W0.75Te2", "formula": "MoW3Te8", "structure_type": "trigonal prisms, with the metals ordered in a 2×2 cell", "edges_against_the_facing_vacuum_eV": {"r2SCAN": {"valence": -4.885, "conduction": -3.723}, "HSE06": {"valence": -5.062, "conduction": -3.582}, "HSE06_with_spin_orbit_shift": {"valence": -4.825, "conduction": -3.601}}, "edges_in_this_cell's_zone": ["K", "K"], "gap_eV": 1.223, "least_direct_gap_eV": 1.223, "vacuum_rise_from_far_to_facing_side_eV": -0.0, "before_relaxing": {"symbols": ["Te", "Mo", "Te", "Te", "W", "Te", "Te", "W", "Te", "Te", "W", "Te"], "cell": [[7.1788, 0.0, 0.0], [-3.5894, 6.217023, 0.0], [0.0, 0.0, 17.58497]], "positions": [[0.0, 2.072341, 7.0], [0.0, 0.0, 8.792485], [0.0, 2.072341, 10.58497], [-1.7947, 5.180853, 7.0], [-1.7947, 3.108512, 8.792485], [-1.7947, 5.180853, 10.58497], [3.5894, 2.072341, 7.0], [3.5894, 0.0, 8.792485], [3.5894, 2.072341, 10.58497], [1.7947, 5.180853, 7.0], [1.7947, 3.108512, 8.792485], [1.7947, 5.180853, 10.58497]]}, "relaxed": {"symbols": ["Te", "Mo", "Te", "Te", "W", "Te", "Te", "W", "Te", "Te", "W", "Te"], "cell": [[7.085691, 0.0, 0.0], [-3.542846, 6.136389, 0.0], [0.0, 0.0, 17.596653]], "positions": [[-0.0, 2.044153, 7.0], [-0.0, 0.0, 8.798326], [-0.0, 2.044153, 10.596653], [-1.772557, 5.114312, 7.0], [-1.767593, 3.070406, 8.798326], [-1.772557, 5.114312, 10.596653], [3.542846, 2.045463, 7.002985], [-0.0, 6.131966, 8.798326], [3.542846, 2.045463, 10.593668], [1.772557, 5.114312, 7.0], [1.767593, 3.070406, 8.798326], [1.772557, 5.114312, 10.596653]]}}, "second": {"name": "HfSeS", "formula": "HfSeS", "structure_type": "octahedra, like CdI₂", "edges_against_the_facing_vacuum_eV": {"r2SCAN": {"valence": -6.076, "conduction": -4.917}, "HSE06": {"valence": -6.325, "conduction": -4.769}, "HSE06_with_spin_orbit_shift": {"valence": -6.178, "conduction": -4.767}}, "edges_in_this_cell's_zone": ["Γ", "M"], "gap_eV": 1.411, "least_direct_gap_eV": 2.289, "vacuum_rise_from_far_to_facing_side_eV": -0.069, "before_relaxing": {"symbols": ["S", "Hf", "Se"], "cell": [[3.6465, 0.0, 0.0], [-1.82325, 3.157962, 0.0], [0.0, 0.0, 17.129279]], "positions": [[-0.0, 2.105308, 7.0], [0.0, 0.0, 8.438812], [1.82325, 1.052654, 10.129279]]}, "relaxed": {"symbols": ["S", "Hf", "Se"], "cell": [[3.689182, 0.0, 0.0], [-1.844591, 3.194925, 0.0], [0.0, 0.0, 16.992775]], "positions": [[-0.0, 2.12995, 7.0], [-0.0, 0.0, 8.385896], [1.844591, 1.064975, 9.992775]]}}, "alignment": "type II, with electrons in HfSeS and holes in Mo₀.₂₅W₀.₇₅Te₂, 0.18 eV apart", "barriers_from_first_into_second_eV": {"electron": -1.041, "hole": 1.229}, "stack": {"principal_strains": [[-0.008, -0.008], [0.0082, 0.0082]], "spacing_A": 3.604, "rigid_binding_meV_per_A2": 15.53, "rise_of_second_sheet_by_the_dipole_eV": 0.124, "before_relaxing": {"symbols": ["Te", "Mo", "Te", "Te", "W", "Te", "Te", "W", "Te", "Te", "W", "Te", "Te", "Mo", "Te", "Te", "W", "Te", "Te", "W", "Te", "Te", "W", "Te", "Te", "Mo", "Te", "Te", "W", "Te", "Te", "W", "Te", "Te", "W", "Te", "Te", "Mo", "Te", "Te", "W", "Te", "Te", "W", "Te", "Te", "W", "Te", "Te", "Mo", "Te", "Te", "W", "Te", "Te", "W", "Te", "Te", "W", "Te", "Te", "Mo", "Te", "Te", "W", "Te", "Te", "W", "Te", "Te", "W", "Te", "Te", "Mo", "Te", "Te", "W", "Te", "Te", "W", "Te", "Te", "W", "Te", "S", "Hf", "Se", "S", "Hf", "Se", "S", "Hf", "Se", "S", "Hf", "Se", "S", "Hf", "Se", "S", "Hf", "Se", "S", "Hf", "Se", "S", "Hf", "Se", "S", "Hf", "Se", "S", "Hf", "Se", "S", "Hf", "Se", "S", "Hf", "Se", "S", "Hf", "Se", "S", "Hf", "Se", "S", "Hf", "Se", "S", "Hf", "Se", "S", "Hf", "Se", "S", "Hf", "Se", "S", "Hf", "Se", "S", "Hf", "Se", "S", "Hf", "Se", "S", "Hf", "Se", "S", "Hf", "Se", "S", "Hf", "Se", "S", "Hf", "Se"], "cell": [[18.597052, 0.0, 0.0], [-9.298525, 16.10552, 0.0], [0.0, 0.0, 24.081428]], "positions": [[9.963983, 1.91757, 7.0], [11.955248, 2.300789, 8.798326], [9.963983, 1.91757, 10.596653], [-1.992965, 15.720828, 7.0], [9.295654, 0.003316, 8.798326], [-1.992965, 15.720828, 10.596653], [9.298527, 5.368507, 7.002985], [5.981933, 1.151224, 8.798326], [9.298527, 5.368507, 10.593668], [6.640954, 3.068701, 7.0], [8.63291, 3.447038, 8.798326], [6.640954, 3.068701, 10.596653], [8.635623, 8.819935, 7.0], [10.626888, 9.203154, 8.798326], [8.635623, 8.819935, 10.596653], [5.9772, 6.517674, 7.0], [7.967294, 6.905682, 8.798326], [5.9772, 6.517674, 10.596653], [7.970166, 12.270873, 7.002985], [4.653572, 8.05359, 8.798326], [7.970166, 12.270873, 10.593668], [5.312594, 9.971066, 7.0], [7.30455, 10.349403, 8.798326], [5.312594, 9.971066, 10.596653], [3.322179, 4.218358, 7.0], [5.313444, 4.601577, 8.798326], [3.322179, 4.218358, 10.596653], [0.663756, 1.916097, 7.0], [2.65385, 2.304105, 8.798326], [0.663756, 1.916097, 10.596653], [2.656722, 7.669296, 7.002985], [-0.659872, 3.452012, 8.798326], [2.656722, 7.669296, 10.593668], [-0.00085, 5.369489, 7.0], [1.991106, 5.747826, 8.798326], [-0.00085, 5.369489, 10.596653], [7.307263, 15.722301, 7.0], [0.0, 0.0, 8.798326], [7.307263, 15.722301, 10.596653], [4.648839, 13.420039, 7.0], [6.638934, 13.808048, 8.798326], [4.648839, 13.420039, 10.596653], [15.940331, 3.067719, 7.002985], [3.325212, 14.955955, 8.798326], [15.940331, 3.067719, 10.593668], [13.282759, 0.767912, 7.0], [15.274714, 1.146249, 8.798326], [13.282759, 0.767912, 10.596653], [1.993819, 11.120724, 7.0], [3.985084, 11.503943, 8.798326], [1.993819, 11.120724, 10.596653], [-0.664605, 8.818462, 7.0], [1.32549, 9.20647, 8.798326], [-0.664605, 8.818462, 10.596653], [1.328362, 14.571661, 7.002985], [-1.988232, 10.354378, 8.798326], [1.328362, 14.571661, 10.593668], [-1.32921, 12.271855, 7.0], [0.662745, 12.650192, 8.798326], [-1.32921, 12.271855, 10.596653], [-3.319625, 6.519147, 7.0], [-1.32836, 6.902366, 8.798326], [-3.319625, 6.519147, 10.596653], [12.619004, 4.216885, 7.0], [14.609098, 4.604893, 8.798326], [12.619004, 4.216885, 10.596653], [-3.985082, 9.970084, 7.002985], [11.295377, 5.752801, 8.798326], [-3.985082, 9.970084, 10.593668], [11.954398, 7.670278, 7.0], [13.946354, 8.048615, 8.798326], [11.954398, 7.670278, 10.596653], [-4.647986, 13.421512, 7.0], [-2.65672, 13.804731, 8.798326], [-4.647986, 13.421512, 10.596653], [11.290644, 11.119251, 7.0], [-5.316315, 11.507259, 8.798326], [11.290644, 11.119251, 10.596653], [3.985083, 0.76693, 7.002985], [9.967016, 12.655167, 8.798326], [3.985083, 0.76693, 10.593668], [-7.971014, 14.572643, 7.0], [-5.979059, 14.95098, 8.798326], [-7.971014, 14.572643, 10.596653], [-5.269115, 11.980714, 14.088653], [-7.12882, 13.054416, 15.474549], [11.468233, 10.907013, 17.081428], [-1.549704, 11.980714, 14.088653], [-3.409409, 13.054416, 15.474549], [-3.409409, 10.907013, 17.081428], [2.169706, 11.980714, 14.088653], [0.310001, 13.054416, 15.474549], [0.310001, 10.907013, 17.081428], [5.889117, 11.980714, 14.088653], [4.029412, 13.054416, 15.474549], [4.029412, 10.907013, 17.081428], [9.608527, 11.980714, 14.088653], [7.748822, 13.054416, 15.474549], [7.748822, 10.907013, 17.081428], [-3.40941, 8.759611, 14.088653], [-5.269115, 9.833312, 15.474549], [13.327937, 7.685909, 17.081428], [0.310001, 8.759611, 14.088653], [-1.549704, 9.833312, 15.474549], [-1.549704, 7.685909, 17.081428], [4.029411, 8.759611, 14.088653], [2.169706, 9.833312, 15.474549], [2.169706, 7.685909, 17.081428], [7.748822, 8.759611, 14.088653], [5.889117, 9.833312, 15.474549], [5.889116, 7.685909, 17.081428], [11.468232, 8.759611, 14.088653], [9.608527, 9.833312, 15.474549], [9.608527, 7.685909, 17.081428], [-1.549705, 5.538507, 14.088653], [-3.40941, 6.612208, 15.474549], [15.187642, 4.464805, 17.081428], [2.169706, 5.538507, 14.088653], [0.310001, 6.612208, 15.474549], [0.31, 4.464805, 17.081428], [5.889116, 5.538507, 14.088653], [4.029411, 6.612208, 15.474549], [4.029411, 4.464805, 17.081428], [9.608527, 5.538507, 14.088653], [7.748822, 6.612208, 15.474549], [7.748821, 4.464805, 17.081428], [13.327937, 5.538507, 14.088653], [11.468232, 6.612208, 15.474549], [11.468232, 4.464805, 17.081428], [0.31, 2.317403, 14.088653], [-1.549705, 3.391104, 15.474549], [17.047347, 1.243701, 17.081428], [4.029411, 2.317403, 14.088653], [2.169706, 3.391104, 15.474549], [2.169705, 1.243701, 17.081428], [7.748821, 2.317403, 14.088653], [5.889116, 3.391104, 15.474549], [5.889116, 1.243701, 17.081428], [11.468232, 2.317403, 14.088653], [9.608527, 3.391104, 15.474549], [9.608526, 1.243701, 17.081428], [15.187642, 2.317403, 14.088653], [13.327937, 3.391104, 15.474549], [13.327937, 1.243701, 17.081428], [-7.128819, 15.201818, 14.088653], [0.31, 0.17, 15.474549], [9.608528, 14.128117, 17.081428], [-3.409409, 15.201818, 14.088653], [4.02941, 0.17, 15.474549], [-5.269114, 14.128117, 17.081428], [0.310002, 15.201818, 14.088653], [7.748821, 0.17, 15.474549], [-1.549704, 14.128117, 17.081428], [4.029412, 15.201818, 14.088653], [11.468231, 0.17, 15.474549], [2.169707, 14.128117, 17.081428], [7.748822, 15.201818, 14.088653], [15.187642, 0.17, 15.474549], [5.889117, 14.128117, 17.081428]]}, "relaxed": {"symbols": ["Te", "Mo", "Te", "Te", "W", "Te", "Te", "W", "Te", "Te", "W", "Te", "Te", "Mo", "Te", "Te", "W", "Te", "Te", "W", "Te", "Te", "W", "Te", "Te", "Mo", "Te", "Te", "W", "Te", "Te", "W", "Te", "Te", "W", "Te", "Te", "Mo", "Te", "Te", "W", "Te", "Te", "W", "Te", "Te", "W", "Te", "Te", "Mo", "Te", "Te", "W", "Te", "Te", "W", "Te", "Te", "W", "Te", "Te", "Mo", "Te", "Te", "W", "Te", "Te", "W", "Te", "Te", "W", "Te", "Te", "Mo", "Te", "Te", "W", "Te", "Te", "W", "Te", "Te", "W", "Te", "S", "Hf", "Se", "S", "Hf", "Se", "S", "Hf", "Se", "S", "Hf", "Se", "S", "Hf", "Se", "S", "Hf", "Se", "S", "Hf", "Se", "S", "Hf", "Se", "S", "Hf", "Se", "S", "Hf", "Se", "S", "Hf", "Se", "S", "Hf", "Se", "S", "Hf", "Se", "S", "Hf", "Se", "S", "Hf", "Se", "S", "Hf", "Se", "S", "Hf", "Se", "S", "Hf", "Se", "S", "Hf", "Se", "S", "Hf", "Se", "S", "Hf", "Se", "S", "Hf", "Se", "S", "Hf", "Se", "S", "Hf", "Se", "S", "Hf", "Se"], "cell": [[18.597052, 0.0, 0.0], [-9.298525, 16.10552, 0.0], [0.0, 0.0, 24.19314]], "positions": [[9.965087, 1.917436, 7.000889], [11.953852, 2.300281, 8.811868], [9.963121, 1.915934, 10.625242], [-1.993199, 15.719992, 7.000944], [9.296474, 0.002689, 8.811058], [-1.990048, 15.720893, 10.623744], [9.298277, 5.368045, 7.00329], [5.982553, 1.151071, 8.811781], [9.296175, 5.366905, 10.608381], [6.639434, 3.069503, 7.000791], [8.630678, 3.44382, 8.809751], [6.636981, 3.071895, 10.622371], [8.637369, 8.820789, 7.000399], [10.629922, 9.202969, 8.810739], [8.641898, 8.820539, 10.617756], [5.976283, 6.517053, 7.000515], [7.966546, 6.907596, 8.808084], [5.976483, 6.521797, 10.619315], [7.969801, 12.270704, 7.004378], [4.652274, 8.055699, 8.811167], [7.969262, 12.271208, 10.62069], [5.311736, 9.972248, 7.000979], [7.30418, 10.349132, 8.811236], [5.31279, 9.97188, 10.624969], [3.323661, 4.2188, 7.000966], [5.313095, 4.603124, 8.811123], [3.324552, 4.219154, 10.625903], [0.663982, 1.914763, 7.000146], [2.65658, 2.304366, 8.810377], [0.666343, 1.912465, 10.613718], [2.656555, 7.669022, 7.00441], [-0.657608, 3.452887, 8.809542], [2.654596, 7.668004, 10.622563], [-0.001413, 5.370621, 7.000917], [1.991598, 5.746745, 8.811692], [0.001803, 5.369339, 10.62485], [7.307851, 15.722709, 7.000304], [-0.000628, -0.001314, 8.808478], [7.305283, 15.726187, 10.615216], [4.64848, 13.418696, 7.000982], [6.637535, 13.808004, 8.810877], [4.647859, 13.41953, 10.625214], [15.940365, 3.068543, 7.003949], [3.328019, 14.956797, 8.811393], [15.943162, 3.070783, 10.61587], [13.281536, 0.769165, 7.000943], [15.272805, 1.14868, 8.809659], [13.281446, 0.771492, 10.626298], [1.995476, 11.120382, 7.000399], [3.985991, 11.503821, 8.811702], [1.993761, 11.116139, 10.617492], [-0.665574, 8.816705, 7.000463], [1.323698, 9.204389, 8.809746], [-0.669326, 8.817072, 10.61874], [1.329164, 14.571799, 7.004042], [-1.989372, 10.354703, 8.808827], [1.333006, 14.569866, 10.617963], [-1.33019, 12.273278, 7.0], [0.664799, 12.649512, 8.8083], [-1.328516, 12.27509, 10.61209], [-3.31848, 6.519472, 7.001067], [-1.32917, 6.90052, 8.811746], [-3.318999, 6.519818, 10.625591], [12.618691, 4.215242, 7.000851], [14.607721, 4.606738, 8.811537], [12.616694, 4.212815, 10.623967], [-3.985637, 9.97041, 7.004202], [11.296849, 5.751537, 8.809415], [-3.986919, 9.97435, 10.619027], [11.954137, 7.671003, 7.000707], [13.947388, 8.04857, 8.811525], [11.955553, 7.66785, 10.621309], [-4.646948, 13.422164, 7.000939], [-2.657635, 13.807238, 8.810384], [-4.64749, 13.423644, 10.624992], [11.290454, 11.118018, 7.001059], [-5.317372, 11.509624, 8.811442], [11.291663, 11.117612, 10.627309], [3.985409, 0.766552, 7.004323], [9.966438, 12.652747, 8.811097], [3.984784, 0.764004, 10.620003], [-7.972108, 14.572857, 7.000642], [-5.980384, 14.949875, 8.81105], [-7.975799, 14.569676, 10.620057], [-5.270849, 11.977074, 14.220553], [-7.128973, 13.053459, 15.597006], [11.468475, 10.90738, 17.19314], [-1.550272, 11.977462, 14.234185], [-3.409882, 13.054654, 15.598366], [-3.4107, 10.906614, 17.19256], [2.170556, 11.986335, 14.228736], [0.310954, 13.054476, 15.599004], [0.311404, 10.906364, 17.192683], [5.888443, 11.97986, 14.221248], [4.029191, 13.054911, 15.598324], [4.029795, 10.906297, 17.192164], [9.611958, 11.980377, 14.220875], [7.748811, 13.054301, 15.598333], [7.749311, 10.907731, 17.192177], [-3.408178, 8.757203, 14.223837], [-5.2697, 9.834079, 15.597708], [13.327452, 7.685414, 17.1923], [0.316005, 8.761302, 14.226975], [-1.55001, 9.833338, 15.599106], [-1.549164, 7.685257, 17.192181], [4.028195, 8.759112, 14.220789], [2.169865, 9.832845, 15.598277], [2.171399, 7.687232, 17.19287], [7.745501, 8.759145, 14.22834], [5.888818, 9.833146, 15.597944], [5.8885, 7.684885, 17.192362], [11.466213, 8.765088, 14.224745], [9.60961, 9.834012, 15.59785], [9.607862, 7.688036, 17.192409], [-1.551431, 5.536505, 14.222749], [-3.409377, 6.611903, 15.59843], [15.188113, 4.464116, 17.192379], [2.168955, 5.539321, 14.219393], [0.310705, 6.611878, 15.597547], [0.309124, 4.464904, 17.192649], [5.887763, 5.532452, 14.227173], [4.028589, 6.612269, 15.597006], [4.028175, 4.464998, 17.192764], [9.610406, 5.539257, 14.234187], [7.748414, 6.612364, 15.59906], [7.748521, 4.463682, 17.1926], [13.329444, 5.53999, 14.222558], [11.468708, 6.611943, 15.598797], [11.470091, 4.462751, 17.192496], [0.306079, 2.321078, 14.231998], [-1.549747, 3.391169, 15.598842], [17.046399, 1.243459, 17.192551], [4.030413, 2.321237, 14.222256], [2.170093, 3.391748, 15.59773], [2.17091, 1.244122, 17.192169], [7.750262, 2.31774, 14.223891], [5.888433, 3.391488, 15.598769], [5.889348, 1.243905, 17.192162], [11.472284, 2.318428, 14.219987], [9.608534, 3.390164, 15.598179], [9.609918, 1.243723, 17.192428], [15.184925, 2.312522, 14.226302], [13.32783, 3.390405, 15.597739], [13.326734, 1.243496, 17.192842], [-7.125985, 15.203461, 14.226049], [0.309977, 0.169888, 15.598812], [9.61004, 14.127343, 17.192462], [-3.411243, 15.200985, 14.222612], [4.02943, 0.169777, 15.598095], [-5.270202, 14.127461, 17.192486], [0.307239, 15.202403, 14.224338], [7.749433, 0.170411, 15.597938], [-1.548444, 14.129248, 17.192294], [4.027418, 15.202045, 14.220673], [11.468546, 0.17035, 15.596598], [2.169167, 14.129645, 17.192735], [7.752228, 15.20064, 14.23124], [15.186501, 0.170513, 15.598557], [5.887671, 14.128226, 17.192295]]}}, "notes_on_the_results": {"warnings": ["Whatever its alignment is said to be, the junction has next to no gap, by HSE06's or r²SCAN's edges or at the k-points of the strained stack. Electrons can then cross between the sheets, which the stack's coarse k-mesh counts badly, so the dipole, the barriers and the type of alignment are unreliable."]}, "run_times": ["r²SCAN+rVV10 relaxation of a free sheet in VASP, on 5×5 k-points (12 atoms): 1,601 s on 16 vCPUs (AMD EPYC).", "r²SCAN and HSE06 bands of a free sheet in VASP, on 6×6 k-points (12 atoms): 385 s on 60 vCPUs (Intel Xeon).", "r²SCAN bands of a free sheet with spin–orbit coupling in VASP, on 6×6 k-points (12 atoms): 180 s on 60 vCPUs (Intel Xeon).", "r²SCAN+rVV10 relaxation of a free sheet in VASP, on 9×9 k-points (3 atoms): 1,118 s on 16 vCPUs (AMD EPYC).", "r²SCAN and HSE06 bands of a free sheet in VASP, on 12×12 k-points (3 atoms): 145 s on 16 vCPUs (Intel Xeon).", "r²SCAN bands of a free sheet with spin–orbit coupling in VASP, on 24×24 k-points (3 atoms): 318 s on 16 vCPUs (Intel Xeon).", "r²SCAN+rVV10 search for the stack's spacing in VASP, on 2×2 k-points (159 atoms): 7,453 s on 60 vCPUs (Intel Xeon).", "r²SCAN+rVV10 relaxation of the stack in VASP, on 2×2 k-points (159 atoms): 5,632 s on 60 vCPUs (Intel Xeon).", "r²SCAN+rVV10 energy and dipole of the stack in VASP, on 2×2 k-points (159 atoms): 5,148 s on 60 vCPUs (Intel Xeon).", "r²SCAN+rVV10 energy and dipole of the stack's lower sheet in VASP, on 2×2 k-points (84 atoms): 3,848 s on 60 vCPUs (AMD EPYC).", "r²SCAN+rVV10 energy and dipole of the stack's upper sheet in VASP, on 2×2 k-points (75 atoms): 2,055 s on 60 vCPUs (Intel Xeon)."]}